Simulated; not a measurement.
{"material": "amorphous SiO₂/largely crystalline HfO₂ with an oxide layer of 50% Ga and 50% Po", "family": "dipole layers between amorphous silica and largely crystalline hafnia", "design": {"dopant": "Ga", "codopant": "Po", "share": 50}, "added_cations_1e14_per_cm2": {"Ga": 3.63, "Po": 3.63}, "method": "Learned potentials made this structure. NEP89 quenched the two films, and PET-MAD relaxed them, and then, with every mass set to 25 u, melted the middle of the stack at 5000 K, held it at 3200 K for 4.5 ps, cooled it to 1400 K in 9 ps and then to 100 K, and relaxed it. r²SCAN at 500 eV (PAW, Γ point, dipole correction) then relaxed it for up to 12 steps, towards 0.12 eV/Å. Atoms tagged 0 stayed where the potentials put them, and those tagged 2 moved as one body. The undoped stacks' and crystalline oxides' values were calculated beforehand in the DFT code, with the same PAW files. A threshold shift is the vacuum step of a blank, which is the same stack with a layer of HfO₂, less this stack's.", "check_against_measurements": "This method missed its check: for six elements, differences between mean shifts were 0.32 V off, where 0.25 was allowed and predicting no change gives 0.44. That supports a large change's direction, and not its size. The other quantities are unchecked. No measured shift was compared for Ga. No measured shift was compared for Po.", "limits": "There is no silicon channel, gate metal or fixed charge, and the layer was put at the interface by hand. The potentials have no explicit long-range electrostatics. PET-MAD's energies favour large dipoles more than r²SCAN's do, so it probably exaggerates differences between layers. The slab's free faces can set its gap. The melt's height is fixed by an assumed volume for each oxide, which the added thickness mostly repeats.", "note": "This is one small glass. Its step scatters from glass to glass by 0.6 to 1.2 V, depending on the layer, so only the mean of many is a prediction. A state's shares are as the DFT code divides it among the atoms, and another division would give other shares.", "zero_of_the_shifts": "The blank only adds HfO₂ to HfO₂, which should shift nothing, yet its vacuum step lies 0.26 ± 0.05 V from that of the stack with no layer, for an unknown cause. So the zero of these shifts is unsure by about that much, and those from the blank were mostly more negative than the measured ones.", "threshold_shift_of_all_cells_V": {"mean": -0.516, "standard_error": 0.066, "cells": 127, "mean_from_the_stack_with_no_layer": -0.252}, "r2SCAN": {"vacuum_step_hafnia_less_silica_eV": 0.452, "slab_gap_eV": 1.934, "highest_filled_state_shares": {"O": 0.96, "Si": 0.0, "Hf": 0.04, "Ga": 0.0, "Po": 0.0}, "lowest_empty_state_shares": {"O": 0.45, "Si": 0.05, "Hf": 0.02, "Ga": 0.0, "Po": 0.47}, "threshold_shift_V": -2.313, "largest_force_left_eV_per_angstrom": 0.775, "dopants": {"Ga": {"effective_coordination_number": 3.9, "oxygen_bond_angstrom": 1.854, "share_of_its_oxygens_on_Si": 0.43, "share_of_its_oxygens_on_Hf": 0.71}, "Po": {"effective_coordination_number": 3.38, "oxygen_bond_angstrom": 2.068, "share_of_its_oxygens_on_Si": 0.36, "share_of_its_oxygens_on_Hf": 0.64}}, "Si_O_Si_bridges": 40, "oxygens_on_one_Si": 16, "O_O_bonds": 0}, "structure_from_the_learned_potentials": {"cell_angstrom": [10.5, 10.5, 29.0], "elements": "O O O O Si O Si O O O O O Si O O Si Si Si O Si Si O O O Si O Si O O Si O O O Si O O O O O Si Si O O Si O O O O O Si Si O O O O O O Si Si O Si O O O Si Si O O Si O O Si O Hf Hf O O O O O O O O O O O O Hf O O Hf Hf O O O Hf Hf O O Hf O Hf Hf O Hf Hf Hf Hf O O Hf O Hf O O O O O O O O O O Hf O O O O Hf Hf Hf Hf O O O O Hf O Hf O O Hf O O O Ga O Po O O O Ga O O O Po Po O Ga Ga O O Po O O O", "tags": "0100111100100001010001101111000100100000111011001000101111110001101011012121122222111221122212221112111211211122221211112111212221121222222121111111111111111111111111", "positions_angstrom": [[7.958, 3.794, 7.595], [6.412, 8.869, 9.952], [5.118, 6.359, 5.294], [9.864, 5.05, 6.044], [2.929, 9.6, 9.536], [0.87, 2.799, 9.748], [3.548, 4.34, 10.81], [6.291, 1.3, 14.998], [9.252, 0.925, 7.746], [0.346, 1.408, 5.613], [10.153, 7.509, 10.659], [6.62, 9.999, 7.608], [1.799, 3.466, 8.557], [5.679, 4.941, 7.383], [5.818, 0.955, 5.436], [8.792, 6.512, 14.528], [1.825, 1.175, 6.29], [3.694, 7.171, 11.32], [1.164, 7.209, 6.501], [4.845, 2.131, 5.986], [5.746, 4.946, 5.751], [5.086, 4.42, 11.363], [6.542, 3.224, 9.617], [1.703, 10.051, 6.296], [0.902, 1.294, 10.416], [2.93, 3.154, 11.701], [6.509, 7.422, 10.651], [7.398, 2.511, 11.906], [5.318, 7.782, 7.624], [0.31, 5.913, 7.075], [3.46, 8.271, 5.95], [2.415, 2.439, 14.037], [8.858, 8.914, 8.775], [5.643, 9.071, 8.558], [9.448, 9.172, 12.633], [2.117, 8.838, 8.375], [7.311, 4.863, 5.286], [4.976, 3.59, 5.234], [1.847, 2.175, 7.578], [2.095, 8.552, 6.776], [9.17, 7.42, 9.343], [9.945, 5.419, 15.035], [7.681, 0.779, 9.865], [9.296, 1.217, 6.116], [6.693, 7.339, 12.234], [3.226, 3.92, 9.262], [4.357, 10.012, 8.875], [9.771, 6.56, 8.101], [7.768, 6.705, 9.873], [6.4, 3.652, 8.067], [5.002, 7.804, 6.024], [8.697, 2.614, 5.54], [9.204, 6.471, 12.895], [8.28, 0.032, 5.567], [10.183, 0.32, 10.052], [1.555, 3.379, 16.458], [0.625, 4.064, 12.717], [8.921, 0.054, 9.069], [6.045, 2.87, 15.523], [2.277, 5.306, 14.86], [6.719, 10.214, 5.971], [3.318, 1.574, 5.713], [5.481, 2.404, 7.496], [0.886, 1.551, 12.031], [1.656, 2.844, 12.647], [8.514, 4.124, 6.098], [2.252, 0.471, 10.038], [6.064, 8.851, 5.346], [6.693, 1.869, 10.534], [5.006, 6.852, 10.387], [1.253, 4.799, 7.808], [10.061, 7.731, 12.272], [6.292, 2.42, 21.942], [5.564, 9.364, 19.381], [7.757, 2.417, 23.335], [5.647, 4.065, 19.885], [8.275, 2.777, 19.042], [1.039, 5.92, 21.945], [1.039, 9.424, 21.942], [1.042, 2.423, 21.952], [9.015, 9.433, 21.744], [3.803, 7.674, 23.701], [9.298, 7.877, 15.153], [5.745, 3.601, 13.967], [5.163, 6.282, 17.663], [6.609, 4.166, 23.764], [3.766, 9.434, 21.746], [7.267, 10.49, 16.919], [5.063, 0.722, 20.06], [3.801, 4.172, 23.712], [5.179, 7.668, 22.235], [7.762, 5.917, 23.334], [10.165, 0.744, 20.139], [1.364, 7.673, 23.754], [9.017, 2.421, 21.753], [5.173, 0.67, 22.234], [1.01, 5.411, 16.748], [7.421, 10.391, 19.288], [3.008, 8.526, 10.755], [10.423, 0.673, 22.237], [10.168, 1.516, 17.443], [10.467, 8.573, 16.598], [9.337, 9.586, 19.522], [6.614, 7.668, 23.76], [0.001, 2.524, 19.194], [2.43, 8.473, 14.317], [7.762, 9.422, 23.331], [2.321, 0.144, 18.554], [7.347, 3.655, 16.07], [8.791, 9.253, 17.571], [2.511, 5.92, 23.331], [6.289, 9.419, 21.945], [2.51, 2.421, 23.339], [9.049, 4.172, 23.708], [3.143, 10.119, 13.456], [1.357, 0.67, 23.763], [5.712, 7.502, 20.079], [4.201, 8.024, 15.345], [0.04, 4.322, 20.161], [2.478, 5.878, 17.908], [9.048, 0.67, 23.709], [7.748, 5.54, 18.711], [10.002, 4.327, 17.779], [9.585, 5.908, 19.407], [6.606, 0.67, 23.76], [9.961, 7.743, 20.112], [3.799, 0.673, 23.708], [1.361, 4.174, 23.766], [10.426, 7.673, 22.232], [6.4, 2.215, 19.497], [3.648, 7.376, 17.307], [10.425, 4.17, 22.24], [1.87, 1.901, 19.23], [9.016, 5.923, 21.748], [9.053, 7.674, 23.701], [3.769, 5.918, 21.748], [2.51, 9.425, 23.329], [3.766, 2.425, 21.753], [5.174, 4.166, 22.239], [5.802, 9.742, 12.916], [6.29, 5.916, 21.949], [5.806, 7.898, 14.023], [3.6, 8.999, 18.616], [6.3, 1.677, 17.596], [1.739, 7.508, 16.078], [8.183, 3.986, 17.622], [7.058, 9.22, 15.001], [8.072, 10.453, 13.681], [4.578, 3.21, 16.093], [2.434, 0.715, 16.699], [0.726, 9.518, 18.353], [3.016, 3.648, 15.351], [5.878, 9.241, 17.438], [1.034, 7.377, 13.044], [3.972, 7.422, 12.906], [6.776, 4.424, 12.482], [4.663, 0.911, 13.076], [10.279, 6.805, 17.673], [0.836, 5.536, 13.704], [5.928, 5.802, 19.236], [0.968, 9.683, 15.136], [5.283, 1.243, 11.017], [0.746, 1.419, 15.747], [7.173, 6.342, 14.578], [8.939, 0.441, 15.428], [2.84, 5.784, 11.124]]}, "structure_after_r2SCAN": {"cell_angstrom": [10.5, 10.5, 29.0], "elements": "O O O O Si O Si O O O O O Si O O Si Si Si O Si Si O O O Si O Si O O Si O O O Si O O O O O Si Si O O Si O O O O O Si Si O O O O O O Si Si O Si O O O Si Si O O Si O O Si O Hf Hf O O O O O O O O O O O O Hf O O Hf Hf O O O Hf Hf O O Hf O Hf Hf O Hf Hf Hf Hf O O Hf O Hf O O O O O O O O O O Hf O O O O Hf Hf Hf Hf O O O O Hf O Hf O O Hf O O O Ga O Po O O O Ga O O O Po Po O Ga Ga O O Po O O O", "tags": "0100111100100001010001101111000100100000111011001000101111110001101011012121122222111221122212221112111211211122221211112111212221121222222121111111111111111111111111", "positions_angstrom": [[7.958, 3.794, 7.595], [6.403, 8.853, 9.951], [5.118, 6.359, 5.294], [9.864, 5.05, 6.044], [2.933, 9.592, 9.537], [0.871, 2.792, 9.74], [3.563, 4.308, 10.784], [6.165, 1.162, 14.974], [9.252, 0.925, 7.746], [0.346, 1.408, 5.613], [10.197, 7.472, 10.594], [6.62, 9.999, 7.608], [1.799, 3.466, 8.557], [5.679, 4.941, 7.383], [5.818, 0.955, 5.436], [8.784, 6.47, 14.415], [1.825, 1.175, 6.29], [3.697, 7.127, 11.269], [1.164, 7.209, 6.501], [4.845, 2.131, 5.986], [5.746, 4.946, 5.751], [5.089, 4.434, 11.343], [6.54, 3.212, 9.611], [1.703, 10.051, 6.296], [0.904, 1.284, 10.407], [2.946, 3.114, 11.659], [6.504, 7.392, 10.632], [7.428, 2.502, 11.922], [5.318, 7.782, 7.624], [0.31, 5.913, 7.075], [3.46, 8.271, 5.95], [2.443, 2.39, 14.001], [8.858, 8.914, 8.775], [5.643, 9.071, 8.558], [9.493, 9.131, 12.532], [2.117, 8.838, 8.375], [7.311, 4.863, 5.286], [4.976, 3.59, 5.234], [1.847, 2.175, 7.578], [2.095, 8.552, 6.776], [9.165, 7.415, 9.328], [9.936, 5.38, 14.911], [7.677, 0.77, 9.87], [9.296, 1.217, 6.116], [6.675, 7.336, 12.212], [3.242, 3.891, 9.231], [4.357, 10.012, 8.875], [9.771, 6.56, 8.101], [7.773, 6.705, 9.853], [6.4, 3.652, 8.067], [5.002, 7.804, 6.024], [8.697, 2.614, 5.54], [9.152, 6.439, 12.777], [8.28, 0.032, 5.567], [10.181, 0.317, 10.041], [1.492, 3.341, 16.353], [0.661, 4.031, 12.662], [8.912, 0.054, 9.07], [5.96, 2.634, 15.795], [2.308, 5.272, 14.788], [6.719, 10.214, 5.971], [3.318, 1.574, 5.713], [5.481, 2.404, 7.496], [0.894, 1.522, 12.018], [1.686, 2.808, 12.619], [8.514, 4.124, 6.098], [2.252, 0.462, 10.027], [6.064, 8.851, 5.346], [6.705, 1.876, 10.555], [5.008, 6.822, 10.336], [1.253, 4.799, 7.808], [10.069, 7.664, 12.201], [6.16, 2.456, 21.722], [5.495, 9.405, 19.182], [7.625, 2.453, 23.115], [5.562, 4.1, 19.658], [8.155, 2.802, 18.85], [0.907, 5.956, 21.725], [0.907, 9.46, 21.722], [0.91, 2.459, 21.732], [8.883, 9.469, 21.524], [3.671, 7.71, 23.481], [9.317, 7.844, 14.994], [5.537, 3.394, 13.962], [5.119, 6.268, 17.422], [6.477, 4.201, 23.544], [3.634, 9.47, 21.525], [7.25, 10.477, 16.731], [4.936, 0.768, 19.789], [3.669, 4.208, 23.492], [5.047, 7.704, 22.015], [7.63, 5.953, 23.114], [10.063, 0.769, 19.938], [1.232, 7.708, 23.534], [8.885, 2.457, 21.532], [5.041, 0.706, 22.014], [0.98, 5.353, 16.648], [7.338, 10.492, 19.035], [3.021, 8.502, 10.736], [10.291, 0.709, 22.017], [10.034, 1.484, 17.273], [10.44, 8.526, 16.498], [9.245, 9.621, 19.34], [6.482, 7.704, 23.54], [-0.089, 2.545, 19.01], [2.395, 8.449, 14.234], [7.63, 9.457, 23.111], [2.28, 0.143, 18.483], [7.273, 3.628, 15.882], [8.728, 9.221, 17.386], [2.379, 5.956, 23.111], [6.157, 9.455, 21.725], [2.378, 2.457, 23.119], [8.917, 4.208, 23.488], [3.087, 10.084, 13.363], [1.225, 0.706, 23.543], [5.645, 7.536, 19.843], [4.146, 8.037, 15.265], [-0.055, 4.345, 19.96], [2.423, 5.834, 17.827], [8.916, 0.705, 23.489], [7.666, 5.569, 18.499], [9.916, 4.298, 17.597], [9.482, 5.927, 19.257], [6.474, 0.706, 23.54], [9.84, 7.775, 19.902], [3.667, 0.709, 23.488], [1.229, 4.21, 23.546], [10.294, 7.709, 22.012], [6.305, 2.286, 19.365], [3.561, 7.336, 17.204], [10.293, 4.205, 22.02], [1.767, 1.92, 19.034], [8.884, 5.959, 21.528], [8.921, 7.71, 23.481], [3.637, 5.954, 21.528], [2.378, 9.46, 23.109], [3.634, 2.461, 21.533], [5.042, 4.202, 22.019], [5.736, 9.689, 12.921], [6.158, 5.952, 21.729], [5.774, 7.84, 13.996], [3.55, 8.972, 18.461], [6.241, 1.802, 17.317], [1.704, 7.462, 15.971], [8.105, 4.014, 17.427], [7.102, 9.117, 14.902], [8.052, 10.303, 13.526], [4.478, 3.163, 16.169], [2.394, 0.668, 16.623], [0.67, 9.532, 18.213], [3.009, 3.619, 15.316], [5.81, 9.314, 17.241], [1.029, 7.308, 12.968], [3.966, 7.343, 12.856], [6.66, 4.28, 12.646], [4.639, 0.855, 13.1], [10.24, 6.771, 17.528], [0.87, 5.492, 13.65], [5.861, 5.844, 19.027], [0.93, 9.652, 15.055], [5.315, 1.246, 11.075], [0.697, 1.41, 15.671], [7.17, 6.276, 14.526], [8.886, 0.464, 15.19], [2.828, 5.753, 11.054]]}, "run_times": ["melt and quench of 2 cells with the learned potential PET-MAD, 64 runs (166 atoms): 2,006 to 6,921 s each on 4 vCPUs (AMD EPYC, Intel Xeon).", "r²SCAN relaxation, 128 runs (166 atoms): 451 to 1,874 s each on 16 vCPUs (AMD EPYC, Intel Xeon).", "HSE06 single point, 4 runs (166 atoms): 658 to 1,834 s each on 16 vCPUs (AMD EPYC, Intel Xeon)."]}